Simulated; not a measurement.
{"material": "amorphous SiO₂/largely crystalline HfO₂ with an oxide layer of 50% Al and 50% Zr", "family": "dipole layers between amorphous silica and largely crystalline hafnia", "design": {"dopant": "Al", "codopant": "Zr", "share": 50}, "added_cations_1e14_per_cm2": {"Al": 3.63, "Zr": 3.63}, "method": "Learned potentials made this structure. NEP89 quenched the two films, and PET-MAD relaxed them, and then, with every mass set to 25 u, melted the middle of the stack at 5000 K, held it at 3200 K for 4.5 ps, cooled it to 1400 K in 9 ps and then to 100 K, and relaxed it. r²SCAN at 500 eV (PAW, Γ point, dipole correction) then relaxed it for up to 12 steps, towards 0.12 eV/Å. Atoms tagged 0 stayed where the potentials put them, and those tagged 2 moved as one body. The undoped stacks' and crystalline oxides' values were calculated beforehand in the DFT code, with the same PAW files. A threshold shift is the vacuum step of a blank, which is the same stack with a layer of HfO₂, less this stack's.", "check_against_measurements": "This method missed its check: for six elements, differences between mean shifts were 0.32 V off, where 0.25 was allowed and predicting no change gives 0.44. That supports a large change's direction, and not its size. The other quantities are unchecked. Measured with Al alone, in other stacks: +40 mV for each 10¹⁴/cm² (Suarez-Segovia et al., IEEE Electron Device Letters), and +0.12 V for 0.56 nm of its oxide (Zheng et al., IEEE Transactions on Electron Devices, 2022). No measured shift was compared for Zr.", "limits": "There is no silicon channel, gate metal or fixed charge, and the layer was put at the interface by hand. The potentials have no explicit long-range electrostatics. PET-MAD's energies favour large dipoles more than r²SCAN's do, so it probably exaggerates differences between layers. The slab's free faces can set its gap. The melt's height is fixed by an assumed volume for each oxide, which the added thickness mostly repeats.", "note": "This is one small glass. Its step scatters from glass to glass by 0.6 to 1.2 V, depending on the layer, so only the mean of many is a prediction. A state's shares are as the DFT code divides it among the atoms, and another division would give other shares.", "zero_of_the_shifts": "The blank only adds HfO₂ to HfO₂, which should shift nothing, yet its vacuum step lies 0.26 ± 0.05 V from that of the stack with no layer, for an unknown cause. So the zero of these shifts is unsure by about that much, and those from the blank were mostly more negative than the measured ones.", "threshold_shift_of_all_cells_V": {"mean": 0.092, "standard_error": 0.076, "cells": 128, "mean_from_the_stack_with_no_layer": 0.357}, "r2SCAN": {"vacuum_step_hafnia_less_silica_eV": -2.239, "slab_gap_eV": 4.061, "highest_filled_state_shares": {"Si": 0.03, "O": 0.96, "Hf": 0.0, "Zr": 0.0, "Al": 0.01}, "lowest_empty_state_shares": {"Si": 0.0, "O": 0.4, "Hf": 0.22, "Zr": 0.38, "Al": 0.01}, "threshold_shift_V": 0.766, "largest_force_left_eV_per_angstrom": 0.429, "dopants": {"Al": {"effective_coordination_number": 4.15, "oxygen_bond_angstrom": 1.797, "share_of_its_oxygens_on_Si": 0.6, "share_of_its_oxygens_on_Hf": 0.27}, "Zr": {"effective_coordination_number": 4.99, "oxygen_bond_angstrom": 2.065, "share_of_its_oxygens_on_Si": 0.2, "share_of_its_oxygens_on_Hf": 0.7}}, "Si_O_Si_bridges": 42, "oxygens_on_one_Si": 12, "O_O_bonds": 0}, "structure_from_the_learned_potentials": {"cell_angstrom": [10.5, 10.5, 29.0], "elements": "Si Si O O O O O Si O O Si O O O Si O O O Si O O Si Si O O O O Si O O O O Si O Si O Si O Si O O O O O Si O Si Si Si O O Si Si O O O O O O Si O O O O O Si O Si Si O Si O O O O Hf O Hf Hf Hf O O O O O O Hf Hf Hf O O O Hf Hf Hf O O O O O Hf O O O O Hf Hf O O Hf O Hf O O O Hf Hf O O O Hf Hf O O Hf O Hf Hf O Hf O Hf O O O O O O O O O O O O O O Zr Zr O O O O Al O O Zr Zr O O O O Al O O Al Al", "tags": "0001110101000000110010010001101100011110110111111000000001011011000101102221221221121121121221121121222211112222121212121211112221221111111122221111111111111111111111", "positions_angstrom": [[7.484, 8.54, 6.441], [7.099, 0.85, 6.43], [1.597, 6.34, 6.099], [5.514, 0.324, 12.252], [5.556, 5.194, 12.423], [8.213, 10.055, 12.072], [4.735, 9.194, 9.108], [1.806, 9.32, 11.837], [6.748, 2.186, 5.563], [9.761, 1.722, 11.469], [2.865, 2.581, 6.566], [6.34, 3.605, 7.674], [8.898, 7.745, 6.488], [1.711, 3.65, 6.129], [1.023, 4.974, 6.74], [5.766, 0.5, 7.33], [3.839, 6.66, 11.297], [7.969, 4.604, 12.327], [5.43, 6.338, 6.205], [4.28, 2.982, 5.926], [6.332, 2.699, 11.442], [6.027, 9.98, 8.58], [9.657, 0.68, 8.26], [8.079, 4.19, 14.973], [5.428, 6.012, 7.82], [2.886, 7.628, 8.056], [1.308, 4.886, 8.342], [5.08, 6.763, 12.306], [1.431, 6.271, 10.552], [9.919, 5.189, 6.549], [6.435, 0.474, 9.82], [6.124, 7.94, 12.037], [6.574, 5.019, 8.457], [10.076, 2.051, 9.054], [5.82, 3.424, 6.133], [1.619, 2.48, 10.514], [5.596, 1.302, 10.983], [4.474, 7.102, 13.835], [2.69, 5.51, 11.264], [6.456, 7.503, 5.775], [4.157, 1.765, 10.381], [10.184, 4.369, 10.256], [7.07, 8.876, 7.989], [1.97, 8.088, 12.849], [6.588, 4.281, 11.542], [6.554, 4.874, 10.038], [8.307, 5.291, 13.756], [2.344, 0.33, 14.162], [9.461, 0.077, 11.202], [3.097, 2.569, 8.166], [2.08, 8.963, 5.97], [1.762, 10.338, 6.8], [2.645, 7.499, 6.451], [8.332, 1.097, 7.45], [2.472, 10.2, 8.244], [7.482, 9.965, 5.63], [10.321, 6.966, 8.499], [2.516, 8.965, 10.441], [4.007, 6.961, 5.762], [0.445, 5.656, 9.464], [2.526, 0.113, 12.583], [2.395, 1.121, 6.045], [9.339, 10.25, 9.568], [3.334, 4.315, 10.336], [0.201, 0.15, 7.13], [9.241, 6.435, 7.378], [7.943, 5.784, 8.07], [0.02, 2.732, 10.402], [3.154, 8.936, 8.978], [0.264, 9.72, 11.637], [3.045, 2.788, 9.802], [5.884, 4.93, 5.477], [5.873, 4.051, 21.506], [5.875, 7.552, 21.5], [8.401, 0.558, 21.701], [0.726, 7.373, 19.451], [8.398, 7.556, 21.698], [4.616, 0.551, 23.084], [2.195, 2.925, 16.135], [9.866, 4.054, 23.096], [3.146, 7.548, 21.691], [2.947, 9.481, 14.939], [1.515, 6.725, 14.996], [0.626, 0.564, 21.502], [0.711, 3.926, 15.165], [6.618, 7.971, 17.383], [4.618, 4.049, 23.089], [8.473, 2.179, 18.3], [3.068, 9.095, 17.188], [5.906, 2.303, 23.464], [9.494, 7.738, 18.283], [0.622, 4.052, 21.513], [9.867, 7.555, 23.084], [8.6, 5.692, 18.252], [0.751, 4.013, 19.385], [3.467, 2.297, 23.518], [9.924, 5.675, 19.664], [1.948, 2.349, 19.881], [0.658, 9.306, 23.447], [9.454, 5.914, 16.412], [2.035, 9.302, 21.979], [0.624, 7.55, 21.502], [3.15, 0.554, 21.693], [3.468, 9.299, 23.505], [1.893, 5.778, 19.915], [0.795, 0.781, 19.374], [5.879, 4.035, 19.347], [0.754, 0.484, 14.532], [8.717, 5.81, 23.517], [9.87, 0.555, 23.087], [5.877, 0.562, 21.504], [2.031, 2.302, 21.992], [5.945, 2.169, 15.076], [5.906, 9.302, 23.451], [2.003, 4.241, 17.767], [7.283, 5.804, 21.989], [10.301, 0.377, 16.201], [8.398, 4.055, 21.71], [9.535, 0.239, 18.345], [3.468, 5.804, 23.515], [5.667, 7.584, 19.351], [7.285, 9.306, 21.988], [4.893, 3.174, 17.871], [7.064, 5.844, 19.693], [8.056, 9.295, 17.984], [3.66, 4.304, 15.86], [4.615, 7.549, 23.079], [2.03, 5.799, 21.992], [8.719, 9.305, 23.516], [3.374, 5.739, 17.35], [0.657, 5.806, 23.463], [7.282, 2.305, 21.994], [1.461, 9.328, 19.705], [9.146, 9.147, 16.056], [9.934, 2.318, 19.661], [9.719, 3.944, 17.839], [7.125, 2.465, 19.797], [7.146, 9.026, 19.743], [4.017, 8.417, 18.825], [1.655, 7.035, 17.645], [8.719, 2.304, 23.523], [5.906, 5.803, 23.456], [0.658, 2.301, 23.466], [3.147, 4.051, 21.706], [3.03, 1.633, 14.847], [3.8, 7.501, 16.192], [0.06, 7.585, 16.23], [5.782, 3.794, 16.166], [1.279, 1.463, 17.351], [7.376, 6.566, 14.227], [4.319, 0.069, 16.982], [1.07, 9.348, 16.864], [9.548, 3.912, 15.958], [6.318, 9.396, 14.53], [9.84, 5.76, 13.675], [5.991, 7.391, 15.311], [5.835, 0.411, 15.811], [5.659, 5.757, 16.373], [7.282, 4.025, 17.745], [4.624, 5.743, 18.932], [9.225, 2.11, 16.271], [6.633, 9.538, 12.602], [2.171, 5.025, 12.728], [7.206, 0.554, 17.325], [0.988, 5.339, 13.944], [2.86, 7.775, 14.309]]}, "structure_after_r2SCAN": {"cell_angstrom": [10.5, 10.5, 29.0], "elements": "Si Si O O O O O Si O O Si O O O Si O O O Si O O Si Si O O O O Si O O O O Si O Si O Si O Si O O O O O Si O Si Si Si O O Si Si O O O O O O Si O O O O O Si O Si Si O Si O O O O Hf O Hf Hf Hf O O O O O O Hf Hf Hf O O O Hf Hf Hf O O O O O Hf O O O O Hf Hf O O Hf O Hf O O O Hf Hf O O O Hf Hf O O Hf O Hf Hf O Hf O Hf O O O O O O O O O O O O O O Zr Zr O O O O Al O O Zr Zr O O O O Al O O Al Al", "tags": "0001110101000000110010010001101100011110110111111000000001011011000101102221221221121121121221121121222211112222121212121211112221221111111122221111111111111111111111", "positions_angstrom": [[7.484, 8.54, 6.441], [7.099, 0.85, 6.43], [1.597, 6.34, 6.099], [5.616, 0.289, 12.25], [5.735, 5.174, 12.395], [8.349, 10.101, 12.072], [4.735, 9.194, 9.108], [1.925, 9.38, 11.839], [6.748, 2.186, 5.563], [9.846, 1.784, 11.466], [2.865, 2.581, 6.566], [6.34, 3.605, 7.674], [8.898, 7.745, 6.488], [1.711, 3.65, 6.129], [1.023, 4.974, 6.74], [5.766, 0.5, 7.33], [4.047, 6.676, 11.147], [8.154, 4.535, 12.201], [5.43, 6.338, 6.205], [4.28, 2.982, 5.926], [6.436, 2.661, 11.436], [6.027, 9.98, 8.58], [9.657, 0.68, 8.26], [8.467, 4.11, 14.794], [5.428, 6.012, 7.82], [2.886, 7.628, 8.056], [1.308, 4.886, 8.342], [5.291, 6.742, 12.163], [1.56, 6.264, 10.502], [9.919, 5.189, 6.549], [6.475, 0.454, 9.816], [6.347, 7.912, 11.898], [6.574, 5.019, 8.457], [10.076, 2.051, 9.054], [5.82, 3.424, 6.133], [1.68, 2.56, 10.485], [5.659, 1.287, 10.984], [4.729, 7.094, 13.685], [2.893, 5.524, 11.096], [6.456, 7.503, 5.775], [4.218, 1.776, 10.399], [10.222, 4.41, 10.246], [7.07, 8.876, 7.989], [2.065, 8.195, 12.914], [6.723, 4.234, 11.503], [6.594, 4.857, 10.026], [8.661, 5.222, 13.575], [3.011, 0.346, 14.018], [9.577, 0.144, 11.202], [3.097, 2.569, 8.166], [2.08, 8.963, 5.97], [1.762, 10.338, 6.8], [2.645, 7.499, 6.451], [8.332, 1.097, 7.45], [2.472, 10.2, 8.244], [7.482, 9.965, 5.63], [10.321, 6.966, 8.499], [2.508, 8.906, 10.43], [4.007, 6.961, 5.762], [0.488, 5.688, 9.46], [2.811, 0.139, 12.443], [2.395, 1.121, 6.045], [9.432, 10.249, 9.59], [3.502, 4.338, 10.158], [0.201, 0.15, 7.13], [9.241, 6.435, 7.378], [7.943, 5.784, 8.07], [0.074, 2.78, 10.364], [3.154, 8.936, 8.978], [0.402, 9.864, 11.726], [3.122, 2.797, 9.772], [5.884, 4.93, 5.477], [6.461, 3.867, 21.207], [6.463, 7.368, 21.2], [8.988, 0.374, 21.401], [1.219, 7.169, 19.161], [8.985, 7.372, 21.398], [5.204, 0.367, 22.784], [2.632, 2.719, 15.808], [10.454, 3.87, 22.796], [3.734, 7.364, 21.391], [3.534, 9.474, 14.727], [1.984, 6.559, 14.85], [1.214, 0.38, 21.203], [1.133, 3.807, 14.924], [7.181, 7.653, 17.146], [5.206, 3.865, 22.79], [8.957, 2.032, 18.008], [3.481, 8.963, 17.272], [6.494, 2.119, 23.164], [10.008, 7.606, 17.986], [1.21, 3.868, 21.213], [10.454, 7.371, 22.785], [9.098, 5.583, 17.984], [1.283, 3.846, 19.067], [4.055, 2.113, 23.219], [10.448, 5.511, 19.381], [2.472, 2.178, 19.595], [1.246, 9.122, 23.147], [9.943, 5.755, 16.14], [2.622, 9.118, 21.68], [1.212, 7.366, 21.202], [3.738, 0.371, 21.394], [4.055, 9.115, 23.205], [2.419, 5.578, 19.624], [1.275, 0.65, 19.082], [6.365, 3.862, 19.015], [1.571, 0.966, 14.567], [9.304, 5.626, 23.218], [10.458, 0.372, 22.788], [6.465, 0.378, 21.205], [2.618, 2.118, 21.693], [6.515, 2.038, 14.823], [6.494, 9.119, 23.152], [2.498, 4.033, 17.428], [7.87, 5.62, 21.69], [10.791, 0.279, 15.932], [8.986, 3.871, 21.41], [9.993, 0.105, 18.007], [4.056, 5.62, 23.216], [6.23, 7.376, 19.088], [7.873, 9.122, 21.688], [5.466, 2.974, 17.502], [7.597, 5.647, 19.457], [8.459, 9.201, 17.616], [4.088, 4.069, 15.504], [5.203, 7.365, 22.78], [2.618, 5.615, 21.692], [9.307, 9.121, 23.216], [3.897, 5.552, 16.949], [1.245, 5.622, 23.164], [7.87, 2.122, 21.695], [2.035, 9.172, 19.25], [9.623, 9.056, 15.752], [10.425, 2.158, 19.382], [10.19, 3.795, 17.584], [7.642, 2.316, 19.493], [7.706, 8.854, 19.443], [4.577, 8.261, 18.786], [2.134, 6.894, 17.405], [9.306, 2.12, 23.224], [6.494, 5.619, 23.156], [1.246, 2.117, 23.167], [3.735, 3.867, 21.407], [3.974, 1.461, 14.73], [4.248, 7.497, 16.104], [0.502, 7.48, 16.01], [6.339, 3.68, 15.814], [1.73, 1.323, 17.161], [7.761, 6.502, 14.071], [4.65, -0.039, 17.035], [1.562, 9.22, 16.45], [9.992, 3.798, 15.713], [6.568, 9.322, 14.414], [10.209, 5.614, 13.429], [6.328, 7.324, 15.118], [5.917, 0.386, 15.563], [5.883, 5.624, 16.028], [7.762, 3.964, 17.446], [5.15, 5.557, 18.572], [9.688, 1.986, 15.987], [6.788, 9.513, 12.52], [2.511, 4.963, 12.559], [7.531, 0.364, 17.013], [1.361, 5.236, 13.785], [3.18, 7.787, 14.197]]}, "run_times": ["melt and quench of 2 cells with the learned potential PET-MAD, 64 runs (166 atoms): 2,160 to 4,729 s each on 4 vCPUs (Intel Xeon).", "r²SCAN relaxation, 128 runs (166 atoms): 83 to 837 s each on 16 vCPUs (AMD EPYC, Intel Xeon).", "HSE06 single point, 4 runs (166 atoms): 379 to 714 s each on 16 vCPUs (AMD EPYC, Intel Xeon)."]}